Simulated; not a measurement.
{"formula": "Ag2BeSnSe4", "space_group": "I-4", "property": "surface energy and band edges", "of": {"face": "(1 1 0)", "terminations": ["half a plane of Se, with AgSn at 0.24 Å beneath it as cut", "half a plane of Se, with AgBeSe2 at 1.87 Å beneath it as cut"]}, "method": {"name": "r²SCAN+rVV10 on a slab", "program": "dft"}, "notes": ["The cut leaves half of one plane on each side, and a face that ends in a whole plane can have very different values.", "The cut breaks 6.6 Ag–Se (2.63 to 2.65 Å), 3.3 Sn–Se (2.56 Å) and 1.1 Be–Se (2.23 Å) bonds per nm², for the two new faces together.", "The slab's two sides differ, so its energy and stress are their means, and any pair of numbers is in the order of the terminations.", "The slab is bare and stoichiometric. A learned potential (PET-OMat) chose its cut.", "The values leave out spin–orbit coupling.", "The remaining notes are on the crystal's structure and ground state.", "r²SCAN+rVV10 puts Cu's and Ag's filled d levels too high, so such a compound's gap is typically 0.6 to 1.1 eV too narrow, and can close."], "caution": "Some of these results are doubtful; see the notes after them.", "values": {"mean_surface_energy_J_per_m2": null, "ionisation_energy_eV": null, "electron_affinity_eV": null}, "structure": {"cell": {"a": 5.965, "c": 10.844}, "sites": [["Ag", "2a", 0, 0, 0], ["Ag", "2c", 0, 0.5, 0.25], ["Be", "2b", 0, 0, 0.5], ["Sn", "2d", 0, 0.5, 0.75], ["Se", "8g", 0.2159, 0.227, 0.6127]], "relaxed_in": "r²SCAN+rVV10", "starting_structure": "a calculated one from the Alexandria database", "slab": {"atoms": 80, "thickness_A": 21.1, "surface_cell": {"a": 6.87, "b": 13.77, "gamma": 104.7}}}, "ground_state": {"method": "r²SCAN+rVV10", "program": "dft", "energy_above_hull_meV_per_atom": 15, "magnetic_order": "none"}, "notes_on_the_results": {"notes": ["As cut, the slab has an electric field inside, from a polar cut or from charge that passes between its sides, and it wasn't relaxed. Another termination of this face needn't have one. Such a field tilts a slab's levels, and makes its energy depend on its thickness. So its figures are unreliable, and none is given as a value."], "on_the_method": {"known_error": "None applies, since it gives no value."}}, "run_times": {"this_property": ["The learned potential PET-OMat, first guess at the structure, which DFT may not use (8 atoms): 9 s on 4 vCPUs (AMD EPYC).", "The learned potential PET-OMat, screening and relaxations of candidate slabs, 5 runs (at most 128 atoms): from 67 s (1 face) to 9.0 min (14 faces) on 16 vCPUs, summing to 14 min.", "r²SCAN+rVV10 single point, 45 runs: from 13 s (16 atoms, 85 k-points) to 32 min (144 atoms, 20 k-points, cell with vacuum) on 16 vCPUs, summing to 2.9 h.", "r²SCAN+rVV10 single point, 4 runs (8 atoms): from 38 s (200 k-points) to 51 s (175 k-points) on 4 vCPUs (Intel Xeon), summing to 2.9 min.", "r²SCAN+rVV10 relaxation in a fixed cell, 7 runs (cell with vacuum): from 58 s (24 atoms, 36 k-points, 4 steps) to 4.6 min (72 atoms, 8 k-points, 8 steps) on 16 vCPUs (Intel Xeon), summing to 18 min.", "HSE06 single point with band energies (8 atoms, 75 k-points, bands at 2 k-points): 45 s on 16 vCPUs (Intel Xeon).", "r²SCAN+rVV10 single point with band energies, 2 runs (8 atoms, bands at 1 k-point): 13 s (75 k-points) and 14 s (5×5×5 k-mesh) on 4 vCPUs (Intel Xeon).", "r²SCAN+rVV10 single point with band energies, 2 runs (bands at 22 k-points, cell with vacuum): 2.6 min (48 atoms, 15 k-points) and 6.0 min (72 atoms, 10 k-points) on 16 vCPUs (Intel Xeon).", "HSE06 single point, 3 runs (cell with vacuum): from 1.8 min (24 atoms, 9 k-points) to 3.1 min (48 atoms, 3 k-points) on 16 vCPUs (Intel Xeon), summing to 7.7 min.", "Together these used 59 vCPU-hours.", "These runs were for 10 cuts of its faces together."]}}